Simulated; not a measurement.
{"formula": "CeY2PuO8", "space_group": "Pmmm", "property": "effective masses", "method": {"name": "r²SCAN without spin–orbit coupling or phonons, as the bare bands' conductivity masses, averaged over each edge's carriers at 300 K", "program": "The DFT code and BoltzTraP2 26.3.1", "known_error": "We have no test on magnets or on bands as narrow as its electrons', whose masses depend strongly on the functional, and whose real carriers often hop as small polarons."}, "notes": ["A carrier's mass is the harmonic mean over directions.", "The distance to the next band is the least at one k-point, among the states within 0.1 eV of the edge.", "The moments are held in their order, which a real crystal may have lost at 300 K. Another order, even of nearly the same energy, can halve or double a heavy mass.", "Values are capped at 50 mₑ. A heavier mass is only rough, and the interpolation's noise can make it far too light.", "In reality an actinide's 5f bands are much changed by spin–orbit coupling and by correlation, which are left out, so the figures for any edge that is made of them are only a rough guide.", "The remaining notes are on the crystal's structure and ground state.", "A partly filled 5f shell has several states in r²SCAN, and a calculation can end in one that is up to 0.1 eV per atom above the lowest, with another gap and another ranking of the magnetic orders.", "r²SCAN puts the filled 5f levels of plutonium too high and the empty ones too low, so the real gap may be much wider than r²SCAN's, as it was by 1.5 to 2 eV in our tests of three dioxides.", "r²SCAN can choose the wrong magnetic order, or give one to a crystal that really has none."], "caution": "Some of these results are doubtful; see the notes after them.", "values": {"electron_mass_mₑ": 7.7, "electron_masses_by_direction_mₑ": {"along a": 4.6, "along c": 5.9, "along b": "over 50"}, "electron_density_of_states_mass_mₑ": 6.1, "effective_density_of_conduction_states_at_300_K_per_cm3": 3.7e+20, "distance_to_the_next_conduction_band_of_its_spin_eV": 0.39, "hole_mass_mₑ": 2.7, "hole_masses_by_direction_mₑ": {"along c": 1.7, "along a": 3.5, "along b": 4.7}, "hole_density_of_states_mass_mₑ": 3.4, "effective_density_of_valence_states_at_300_K_per_cm3": 1.6e+20, "distance_to_the_next_valence_band_of_its_spin_eV": 0.04}, "structure": {"cell": {"a": 3.807, "b": 5.345, "c": 7.479}, "sites": [["Ce", "1a", 0, 0, 0], ["Y", "2t", 0.5, 0.5, 0.253], ["Pu", "1c", 0, 0, 0.5], ["O", "2o", 0.5, 0.2486, 0], ["O", "2p", 0.5, 0.2305, 0.5], ["O", "4u", 0, 0.2402, 0.2703]], "relaxed_in": "r²SCAN", "starting_structure": "a calculated one from the Alexandria database"}, "ground_state": {"method": "r²SCAN", "program": "dft", "energy_above_hull_meV_per_atom": 52, "magnetic_order": "antiferromagnetic", "kind_of_order_is_decided_in_this_method": false}, "notes_on_the_results": {"notes": ["Electrons: 4.60 mₑ along a, 5.87 along c and 2700 along b, with a harmonic mean of 7.73. Their density-of-states mass, with all bands and valleys, is 6.06 mₑ. At the edge's own wavevector, the next band of its spin lies 0.60 eV higher. Among the states within 0.1 eV of the edge, that vertical distance falls to about 0.39 eV.", "The gap of these bands, 0.50 eV, is well under HSE06's, 1.62, so their edges may be other states than the real ones, or have other shapes.", "The conduction band may be cerium's 4f, which r²SCAN misplaces.", "The magnetic cell is twice as large as the crystal's primitive cell. That folds the bands, so the next band can be the same one, brought from another wavevector.", "The remaining notes are on the crystal's structure and ground state.", "The ground state's moments on plutonium are the spins alone, without the orbital moments that spin–orbit coupling brings. The real moments on plutonium, and their order, may be quite different, or they may vanish.", "The magnetic order is undecided, since the lowest states are too close to rank with confidence.", "The gap depends on the order: in r²SCAN and on the same k-points, another state, with a net moment of 2.0 μB per formula unit, has a gap that is 0.14 eV narrower."]}, "run_times": {"this_property": ["r²SCAN single point with band energies, 5 runs (24 atoms, 120 k-points, spin-polarised): from 53 s (bands at 40 k-points) to 2.2 min (bands at 320 k-points) on 16 vCPUs (Intel Xeon), summing to 8.0 min.", "BoltzTraP2, band interpolation and Boltzmann transport (24 atoms, 12 bands, 430 irreducible k-points): 6 s on 4 vCPUs (AMD EPYC).", "Together these used 2.1 vCPU-hours."]}}